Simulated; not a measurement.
{"formula": "Fe2O(SO4)2", "space_group": "C2/m", "property": "electronic permittivity and Born charges", "method": {"name": "HSE06 perturbation theory, with the ions held, on the structure from r²SCAN+U (U = 2.5 eV on Fe), in its magnetic order and averaged over that order's domains", "program": "dft", "known_error": "In our tests of HSE06 on 15 magnetic insulators, beside four in which it gave no value or didn't finish, the electronic permittivity was typically 6% from the measured one, and no crystal's mean error was much over 10%, except in two compounds of Eu, whose values were 20 and 51% too high."}, "notes": ["The indices and the reflectance, at normal incidence, hold well below the gap and above the vibrations, and the polarisability is by Clausius and Mossotti's relation. A single permittivity is a mean over directions, and the single index and the reflectance follow from the mean electronic permittivity. The principal indices are listed lowest first, and the birefringence is their spread.", "Tensors have x along a and y in the plane of a and b, and a Born tensor is that of the atom at its site's listed position, with a row for each direction of the field. An element's sites are numbered in the structure's order.", "The structure's stability wasn't tested in HSE06.", "The remaining notes are on the crystal's structure and ground state.", "In our tests on oxides, the gap in r²SCAN with a U missed measured ones by 0.5 eV on average, and was about as often too wide as too narrow.", "r²SCAN+U can choose the wrong magnetic order, or give one to a crystal that really has none."], "values": {"electronic_permittivity": 3.37, "refractive_index": 1.84, "principal_refractive_indices": [1.813, 1.825, 1.867], "birefringence": 0.054, "reflectance_below_the_gap": 0.087, "electronic_polarisability_Å3_per_formula_unit": 16.4, "electronic_permittivity_tensor": [[3.31, 0, 0.06], [0, 3.33, 0], [0.06, 0, 3.46]], "born_charges_e": [{"site": "Fe1", "mean": 4.03, "tensor": [[3.97, 0, -0.08], [0, 4.03, 0], [0.06, 0, 4.1]]}, {"site": "Fe2", "mean": 3.73, "tensor": [[3.59, 0, -0.07], [0, 4.01, 0], [0.02, 0, 3.59]]}, {"site": "S1", "mean": 4.45, "tensor": [[3.8, 0, 0.25], [0, 4.81, 0], [-0.86, 0, 4.73]]}, {"site": "S2", "mean": 4.47, "tensor": [[4.74, 0, -0.28], [0, 4.79, 0], [-0.12, 0, 3.9]]}, {"site": "O1", "mean": -1.79, "tensor": [[-1.04, 0, -0.38], [0, -1.01, 0], [-0.08, 0, -3.33]]}, {"site": "O2", "mean": -2.12, "tensor": [[-2.36, 0, -0.21], [0, -0.99, 0], [-0.6, 0, -3.02]]}, {"site": "O3", "mean": -1.77, "tensor": [[-2.59, 0, -1.03], [0, -1.03, 0], [-0.99, 0, -1.68]]}, {"site": "O4", "mean": -1.68, "tensor": [[-2.6, 0, 0.4], [0, -1.04, 0], [0.94, 0, -1.41]]}, {"site": "O5", "mean": -1.88, "tensor": [[-2.46, 0, 0.9], [0, -1.01, 0], [0.76, 0, -2.17]]}, {"site": "O6", "mean": -1.86, "tensor": [[-1.53, -1.08, 0.12], [-0.94, -3.13, 0.21], [0.05, 0.19, -0.93]]}, {"site": "O7", "mean": -1.86, "tensor": [[-0.99, 0.22, 0.14], [0.4, -3.15, -0.8], [0.38, -1.16, -1.43]]}]}, "structure": {"cell": {"a": 12.9, "b": 6.359, "c": 10.021, "beta": 130.92}, "sites": [["Fe", "4i", 0.0517, 0, 0.4056], ["Fe", "4i", 0.3009, 0, 0.8549], ["S", "4i", 0.1644, 0, 0.0314], ["S", "4i", 0.3922, 0, 0.6267], ["O", "4i", 0.0328, 0, 0.8499], ["O", "4i", 0.124, 0, 0.6474], ["O", "4i", 0.2423, 0, 0.4844], ["O", "4i", 0.2804, 0, 0.0326], ["O", "4i", 0.4271, 0, 0.8023], ["O", "8j", 0.047, 0.3155, 0.3865], ["O", "8j", 0.1745, 0.1864, 0.1262]], "relaxed_in": "r²SCAN+U (U = 2.5 eV on Fe)", "starting_structure": "a calculated one from the Materials Cloud three-dimensional crystals database, as copied in the data set Massive Atomic Diversity"}, "ground_state": {"method": "r²SCAN+U", "program": "dft", "energy_above_hull_meV_per_atom": 5, "magnetic_order": "antiferromagnetic"}, "run_times": {"this_property": ["HSE06 single point (52 atoms, 12 k-points, spin-polarised): 2.0 min on 16 vCPUs (AMD EPYC).", "HSE06 DFPT permittivity and Born charges with their ground state (52 atoms, 12 k-points, spin-polarised): 55 min on 32 vCPUs (AMD EPYC).", "Together these used 30 vCPU-hours."]}}